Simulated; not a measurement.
{"formula": "La3In5", "space_group": "Cmcm", "property": "optical response and colour of a metal", "method": {"name": "r²SCAN", "program": "dft", "known_error": "In our tests on 21 metals, its reflectance near 633 nm missed the measured one by 4 percentage points in the median, but by 19 to 28 in copper, TiN and AuAl₂, and in an earlier test by 38 in VN."}, "notes": ["The spectrum is that of independent particles, without local fields or spin–orbit coupling. The free electrons' damping isn't calculated, but taken as 0.1 eV. The transitions between bands are smeared by 0.1 eV, and their lifetimes, which would smooth peaks and dips, are left out.", "A reflectance is a flat surface's at normal incidence, and the colour is that of its mirror reflection in daylight. They and ε are means over polarisations. The film is free-standing and has that mean ε, and the sunlight is AM1.5G. The sphere is far smaller than the wavelength, and a value for a range is a mean over photon energy.", "r²SCAN misplaces the f levels of La, so the transitions from or to them are unreliable.", "The lowest plasmon is taken as the first energy at which ε₁ rises through zero with an ε₂ under 2, or under 5 if that zero is sharp. The strongest peak of energy loss can lie far higher. Over 8 eV ε₁ often grazes zero, so the plasmon can be many eV wide, and another zero could have counted. Its energy hasn't been tested against measurement."], "structure": {"cell": {"a": 10.422, "b": 8.487, "c": 10.71}, "sites": [["La", "4c", 0, 0.1369, 0.25], ["La", "8e", 0.2968, 0, 0], ["In", "4c", 0, 0.5195, 0.25], ["In", "8f", 0, 0.1919, 0.5538], ["In", "8g", 0.2069, 0.7896, 0.25]], "relaxed_in": "r²SCAN", "starting_structure": "a calculated one from the Open Quantum Materials Database"}, "values": {"unscreened_plasma_energy_of_free_electrons_eV": 2.25, "least_unscreened_plasma_energy_over_polarisations_eV": 2.01, "polarisation_of_plasmon_and_onset": "along c", "lowest_plasmon_eV": 11.6, "interband_onset_eV": null, "reflectance_percent": {"450 nm": 49, "550 nm": 52, "633 nm": 54, "650 nm": 55}, "permittivity_at_633_nm": {"ε1": -1.8, "ε2": 18}, "interband_ε2": {"0.5 eV": 58, "0.75 eV": 38, "1 eV": 33, "1.25 eV": 27, "1.5 eV": 24, "2 eV": 17, "3 eV": 11, "5 eV": 8.8}, "plasmonic_quality_−ε1/ε2_at_633_nm": 0.1, "colour_CIELAB": {"L*": 78, "a*": -1, "b*": 3, "C*": 3}, "sunlight_absorbed_by_an_opaque_piece_percent": 44, "daylight_through_a_10_nm_film_percent": 27, "width_of_hyperbolic_range_eV": 0.0, "absorption_of_a_small_sphere_in_water_um2_per_um3": {"400 to 700 nm": 19, "700 to 1350 nm": 5.5}, "mean_interband_ε2_from_800_to_2500_nm": 34}, "ground_state": {"method": "r²SCAN", "program": "dft", "energy_above_hull_meV_per_atom": 0, "magnetic_order": "none"}, "notes_on_the_results": {"notes": ["The free electrons' plasma energy is 2.25 eV (2.3 along a, 2.0 along b and 2.4 along c). The plasmon is given for light polarised along c, where the crystal conducts best. That polarisation's ε₁ first rises through zero at 0.71 eV, but with an ε₂ of 36 that is too damped to count as a plasmon. The lowest zero that is sharp, or has little loss, is the plasmon at 11.60 eV.", "For light polarised along c, the ε₂ of the transitions between bands is already over 1 at 0.3 eV, the lowest energy that is looked at, so no onset is given. A clear window, in which it stays under 1 just above the plasmon, is looked for only where the plasmon lies under 5 eV.", "At 633 nm, by axis, ε is −1.9 + 18i along a, −5.6 + 17i along b and 2.0 + 18i along c. Depending on the polarisation, it reflects 54% along a, 58% along b and 50% along c, a contrast of 9 points by the unrounded values.", "The absorption of a small sphere of it in water has no strong, clear peak between 0.5 and 5 eV, but rises to 59 μm² per μm³ by 5 eV. The sphere's plasmon needs ε₁ near −3.5 and a small ε₂.", "From 0.71 eV to 2.45 eV, ε₁ is negative for one polarisation and positive for another, and that is the widest of several such stretches. But to count as hyperbolic it has to be larger in size than ε₂ in both, and no such range is 0.05 eV wide. Within that stretch it comes nearest at 1.02 eV, where ε is −6.5 + 35i along a, 6.6 + 36i along b and 2.4 + 28i along c."]}, "run_times": {"this_property": ["r²SCAN single point with independent-particle optics (16 atoms, 144 k-points, 200 empty bands): 56 min on 16 vCPUs (AMD EPYC)."]}}